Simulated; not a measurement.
{"formula": "WMo2Se2S4", "space_group": "P3m1", "property": "electric field gradients and quadrupole couplings", "method": {"name": "r²SCAN+rVV10", "program": "dft", "known_error": "In our tests on 74 crystals, 83 quadrupole couplings of various elements lay typically 10% from the measured ones, and within 25% four times in five, though small ones can be far off."}, "notes": ["The gradients are for atoms at rest. Vzz is the tensor's principal value of largest size. A coupling is the size of eQVzz/h, for the isotope's tabulated quadrupole moment Q (Stone, IAEA, INDC(NDS)-0833, 2021). A site's number counts its element's sites in the structure's order.", "Spin–orbit coupling is left out, which can move the gradients at and beside W. In our tests it moved some heavy elements' by next to nothing, and Bi's in Bi₂Se₃ by over half.", "We haven't compared a gradient at W with measurement, so the known error doesn't cover it."], "caution": "The crystal's structure or ground state is in some doubt; see the notes after the results.", "structure": {"cell": {"a": 3.212, "c": 19.619}, "sites": [["W", "1a", 0, 0, 0], ["Mo", "1a", 0, 0, 0.3461], ["Mo", "1b", "1/3", "2/3", 0.6725], ["Se", "1a", 0, 0, 0.5864], ["Se", "1a", 0, 0, 0.7587], ["S", "1b", "1/3", "2/3", 0.0789], ["S", "1b", "1/3", "2/3", 0.2674], ["S", "1b", "1/3", "2/3", 0.4248], ["S", "1b", "1/3", "2/3", 0.921]], "relaxed_in": "r²SCAN+rVV10", "starting_structure": "a calculated one from the Alexandria database"}, "values": {"sites": {"W": {"Vzz_1e21_V_per_m2": -18.4, "asymmetry": 0.0}, "Mo1": {"Vzz_1e21_V_per_m2": -8.16, "asymmetry": 0.0, "isotope": "95Mo", "quadrupole_coupling_size_MHz": 4.34, "highest_NQR_line_MHz": 1.3}, "Mo2": {"Vzz_1e21_V_per_m2": -5.53, "asymmetry": 0.0, "isotope": "95Mo", "quadrupole_coupling_size_MHz": 2.94, "highest_NQR_line_MHz": 0.882}, "Se1": {"Vzz_1e21_V_per_m2": -9.72, "asymmetry": 0.0}, "Se2": {"Vzz_1e21_V_per_m2": -9.82, "asymmetry": 0.0}, "S1": {"Vzz_1e21_V_per_m2": -5.26, "asymmetry": 0.0, "Vzz_axis": "along c", "isotope": "33S", "quadrupole_coupling_size_MHz": 8.82, "highest_NQR_line_MHz": 4.41}, "S2": {"Vzz_1e21_V_per_m2": -5.92, "asymmetry": 0.0, "Vzz_axis": "along c", "isotope": "33S", "quadrupole_coupling_size_MHz": 9.94, "highest_NQR_line_MHz": 4.97}, "S3": {"Vzz_1e21_V_per_m2": -5.65, "asymmetry": 0.0, "Vzz_axis": "along c", "isotope": "33S", "quadrupole_coupling_size_MHz": 9.47, "highest_NQR_line_MHz": 4.74}, "S4": {"Vzz_1e21_V_per_m2": -5.03, "asymmetry": 0.0, "Vzz_axis": "along c", "isotope": "33S", "quadrupole_coupling_size_MHz": 8.44, "highest_NQR_line_MHz": 4.22}}}, "ground_state": {"method": "r²SCAN+rVV10", "program": "dft", "energy_above_hull_meV_per_atom": 20, "magnetic_order": "none"}, "notes_on_the_results": {"notes": ["By Löwdin's projections, S1's p orbital along the axis of Vzz holds 1.56 electrons, and the two across it 1.40 each on average; S2's p orbital along the axis of Vzz holds 1.56 electrons, and the two across it 1.38 each on average; S3's p orbital along the axis of Vzz holds 1.55 electrons, and the two across it 1.39 each on average. These counts move charge from anions to cations, so they compare only between sites with like neighbours, and to about 0.03 electron. In our tests an imbalance of under 0.2 electron followed the gradient poorly.", "The remaining notes are on the crystal's structure and ground state.", "At its size, the gap in r²SCAN+rVV10 is typically 20 to 40% too narrow, by our tests, and can be under half the real one."]}, "run_times": {"this_property": ["r²SCAN+rVV10 single point with electric field gradients (9 atoms, 288 k-points): 22 s on 4 vCPUs (AMD EPYC).", "r²SCAN+rVV10 single point (9 atoms, 288 k-points): 23 s on 4 vCPUs (AMD EPYC).", "Together these used 3.0 vCPU-minutes."]}}